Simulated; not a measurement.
{"formula": "Sr2Cu4ZnSi3", "space_group": "P-4m2", "property": "relaxed structure and formation energy", "method": {"name": "r²SCAN", "program": "dft", "known_error": "On alloys and other crystals with few anions or none in our tests, it missed measured formation enthalpies by 0.05 eV per atom and volumes by 1.5% on average. Its competing phases and elements may have used any of our builds. Put on one zero, their energies agreed within 0.13 meV per atom in nine of ten, but about one magnetic run in fifty ended in another state."}, "notes": ["A learned potential took the relaxation's first steps, and DFT finished it. No distortion of lower symmetry was looked for, except any that an order of spins or orbitals brings, so the crystal may be unstable against one.", "The hull is built from a list of measured and predicted phases of these elements, in the same method. Most of those were relaxed by a learned potential and then loosely by DFT, which in a few left the potential's cell as it was.", "In our tests the cohesive energies of 22 transition metals missed by 0.4 eV per atom on average, and a compound carries its elements' errors in proportion.", "The states at the Fermi level are averaged over about 0.1 eV.", "A label such as Cu1 counts that element's sites, in the structure's order.", "The formation energy is relative to fcc Sr (ferromagnetic in r²SCAN, unlike the real metal; the moments lower that metal by about 8 meV per Sr atom), fcc Cu, hcp Zn and diamond Si.", "Our list of phases has no other structure of this formula, so none was compared."], "values": {"formation_energy_eV_per_atom": -0.305, "energy_above_hull_meV_per_atom": 55, "cohesive_energy_eV_per_atom": 3.77, "band_gap_eV": 0.0, "states_at_fermi_level_per_eV_per_atom": 0.43, "unenhanced_sommerfeld_coefficient_mJ_per_K2_per_mol_of_atoms": 1.0, "density_g_per_cm3": 5.51, "volume_Å3_per_atom": 17.47, "magnetic_order": "none", "dimensions_of_bonding": 3, "is_polar": false, "nearest_neighbours_Å": {"Cu–Si": 2.43, "Cu–Zn": 2.46, "Sr–Si": 3.2}, "neighbours": {"Sr": "6 Si (4 at 3.20 and 2 at 3.28 Å), 8 Cu (4 at 3.21 and 4 at 3.22 Å) and 2 Zn at 3.28 Å [1 more Si at 3.68 Å]", "Cu1 and Cu2": "4 Si at 2.43 Å, 4 Cu at 2.96 Å and 4 Sr at 3.22 Å", "Cu3": "3 Si (1 at 2.45 and 2 at 2.46 Å), 2 Zn at 2.46 Å and 4 Sr at 3.21 Å", "Zn": "4 Cu at 2.46 Å, 4 Si at 2.96 Å and 4 Sr at 3.28 Å", "Si1": "4 Cu at 2.46 Å, 4 Zn at 2.96 Å and 4 Sr at 3.28 Å [distorted cuboctahedron]", "Si2": "5 Cu (4 at 2.43 and 1 at 2.45 Å) and 4 Sr at 3.20 Å [1 more Sr at 3.68 Å]"}, "shortest_distances_of_other_pairs_Å": {"Si–Si": 3.86}, "lowest_mixture_of_other_formulas": [{"formula": "Sr2CuSi3", "space_group": "Fmmm", "share_of_atoms": 0.6, "formation_energy_eV_per_atom": -0.549, "structure_is_from": "OQMD"}, {"formula": "Cu3Zn", "space_group": "Pm-3m", "share_of_atoms": 0.4, "formation_energy_eV_per_atom": -0.076, "structure_is_by_analogy": true}], "energy_above_that_mixture_meV_per_atom": 55}, "structure": {"cell": {"a": 4.191, "c": 9.945}, "sites": [["Sr", "2g", 0, 0.5, 0.2457], ["Cu", "1a", 0, 0, 0], ["Cu", "1b", 0.5, 0.5, 0], ["Cu", "2g", 0, 0.5, 0.6293], ["Zn", "1c", 0.5, 0.5, 0.5], ["Si", "1d", 0, 0, 0.5], ["Si", "2g", 0, 0.5, 0.8759]], "relaxed_in": "r²SCAN", "before_relaxation": {"source": "a calculated one from the Alexandria database", "space_group": "P-4m2", "cell": {"a": 4.243, "c": 9.927}, "sites": [["Sr", "2g", 0, 0.5, 0.2453], ["Cu", "1a", 0, 0, 0], ["Cu", "1b", 0.5, 0.5, 0], ["Cu", "2g", 0, 0.5, 0.6309], ["Zn", "1c", 0.5, 0.5, 0.5], ["Si", "1d", 0, 0, 0.5], ["Si", "2g", 0, 0.5, 0.8763]]}}, "notes_on_the_results": {"notes": ["No lower state came from starting with parallel spins."]}, "run_times": {"relaxation_and_ground_state": ["The learned potential PET-MAD, first guess at the structure, which DFT may not use (10 atoms): 13 s on 4 vCPUs (AMD EPYC).", "r²SCAN single point, 5 runs (10 atoms): from 12 s (196 k-points, light settings) to 33 s (196 k-points, spin-polarised, light settings) on 4 vCPUs (AMD EPYC), summing to 1.8 min.", "r²SCAN relaxation, 2 runs (10 atoms): 10 s (256 k-points, 5 steps) and 14 s (486 k-points, 4 steps) on 16 vCPUs (AMD EPYC).", "r²SCAN single point with band energies (10 atoms, 256 k-points, bands at 126 k-points): 14 s on 16 vCPUs (AMD EPYC).", "Together these used 18 vCPU-minutes."]}}